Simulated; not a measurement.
{"formula": "Ba2RhSn", "space_group": "R3m", "property": "Bader charges", "method": {"name": "r²SCAN+rVV10, with Bader's analysis of the density", "program": "our DFT code", "known_error": "In our tests on over 100 crystals, our DFT code's and VASP's mean charges of an element differed by 0.01 e in the median, and by about 0.3 e at most, in perchlorates, where our DFT code's match a calculation with all the electrons."}, "notes": ["Sites are numbered by element in the order of the structure's list, and are given only where an element's atoms differ by 0.05 e or more.", "A Bader charge is not an oxidation state: in a salt it's usually smaller, and in an alloy it also counts how the atoms share the space.", "Our own script averages the atoms' charges, and gives any maximum of the density on a bond between two like atoms of a non-metal or metalloid to those atoms.", "The values leave out spin–orbit coupling.", "The remaining notes are on the crystal's structure and ground state.", "r²SCAN+rVV10 can give a metal moments that are too large, or that the real one lacks, and can choose the wrong order."], "caution": "Some of these results are doubtful; see the notes after them.", "structure": {"cell": {"a": 4.63, "c": 26.32}, "sites": [["Ba", "3a", 0, 0, 0], ["Ba", "3a", 0, 0, 0.1646], ["Rh", "3a", 0, 0, 0.4162], ["Sn", "3a", 0, 0, 0.7489]], "relaxed_in": "r²SCAN+rVV10", "starting_structure": "a calculated one from the Alexandria database"}, "values": {"mean_charges_e": null}, "ground_state": {"method": "r²SCAN+rVV10", "program": "our DFT code", "energy_above_hull_meV_per_atom": 111, "magnetic_order": "antiferromagnetic"}, "notes_on_the_results": {"notes": ["A run for this analysis departs from the ground state's: a moment differs by 0.16 μB. So one of the two isn't converged, or they are in different states. For that reason its figures, which follow, don't count as the crystal's values.", "Bader charges, in e, as each element's mean: Ba +0.87, Rh −1.22 and Sn −0.52.", "Where an element's atoms differ, their charges by site are: Ba1 +0.80 and Ba2 +0.93.", "The atoms' regions have mean volumes, in Å³, of: Ba 49.4, Rh 31.1 and Sn 32.9.", "The remaining notes are on the crystal's structure and ground state.", "The crystal's relaxation began in space group Cm with 4 atoms in the primitive cell, and ended within 0.03 Å of the higher symmetry of space group R3m.", "Relaxing the crystal in its magnetic order failed or led to another order, so its structure is not its own minimum."]}, "run_times": {"this_property": ["Our DFT code, r²SCAN+rVV10 single point with Bader charges (8 atoms, 270 k-points, spin-polarised): 6.0 min on 16 vCPUs (AMD EPYC)."]}}